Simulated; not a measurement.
{"formula": "Ba2InSbTe5", "space_group": "Cmc2_1", "property": "refractive index and optical absorption", "method": {"name": "r²SCAN+rVV10 by independent particles, moved to HSE06's gap, without excitons, local fields, phonons or spin–orbit coupling", "program": "dft", "known_error": "In our tests on 54 crystals with direct gaps over 1.2 eV, it missed the refractive index measured below the gap by 3% on average, while Abbe numbers were about a quarter too high, and absorption near the edge was often only half the measured."}, "notes": ["If p, d or f levels of Sb and Te form a band edge, spin–orbit coupling mixes them, which can shrink the spread between polarisations.", "The onsets share the error of HSE06's gap. In our tests on 150 semiconductors to which it gave 1 to 4 eV, HSE06 missed the measured gap by 0.3 eV on average, and was up to about 1 eV too narrow in ionic ones.", "The remaining notes are on the crystal's structure and ground state.", "Without spin–orbit coupling, a narrow gap in r²SCAN+rVV10 of a compound of Sb, Te, Hg or Tl can be too wide as well as too narrow."], "caution": "Some of these results are doubtful; see the notes after them.", "structure": {"cell": {"a": 4.576, "b": 20.415, "c": 13.982}, "sites": [["Ba", "4a", 0, 0.1132, 0], ["Ba", "4a", 0, 0.1286, 0.3772], ["In", "4a", 0, 0.4356, 0.243], ["Sb", "4a", 0, 0.216, 0.6657], ["Te", "4a", 0, 0.0475, 0.6273], ["Te", "4a", 0, 0.2826, 0.0229], ["Te", "4a", 0, 0.3068, 0.3228], ["Te", "4a", 0, 0.355, 0.6866], ["Te", "4a", 0, 0.4966, 0.9138]], "relaxed_in": "r²SCAN+rVV10", "starting_structure": "a calculated one from the Alexandria database"}, "values": {"refractive_index_at_long_wavelengths": 3.17, "electronic_permittivity": 10.1, "refractive_index_at_589_nm": 4.16, "refractive_index_at_589_nm_by_polarisation": {"along a": 4.83, "along b": 3.46, "along c": 4.07}, "birefringence_at_long_wavelengths": 0.351, "birefringence_at_589_nm": 1.373, "abbe_number": null, "onset_of_direct_absorption_at_1_per_μm_eV": 1.65, "onset_above_band_gap_eV": 0.47, "onset_of_direct_absorption_at_10_per_μm_eV": 2.16, "direct_absorption_at_589_nm_per_μm": 7.9, "efficiency_of_an_ideal_solar_cell_0.5_μm_thick_by_direct_absorption_percent": 19.7}, "ground_state": {"method": "r²SCAN+rVV10", "program": "dft", "energy_above_hull_meV_per_atom": 0, "magnetic_order": "none"}, "notes_on_the_results": {"notes": ["Every transition is moved up by 0.31 eV, which makes the least direct gap 1.51 eV, as in HSE06. The band gap in HSE06 is 1.18 eV, and without phonons nothing is absorbed between the two.", "The transition across r²SCAN+rVV10's least direct gap, at Γ, is allowed: its Kane energy 2|p|²/m is 1.01 eV, as a mean over polarisations (0.00 along a, 3.0 along b and 0.00 along c). Another strong transition lies only 0.12 eV higher, and isn't counted.", "Some polarisation reaches 1 per μm at 1.57 eV, and at 1.67 eV all of them do, a spread of 0.10 eV. By axis, it is first reached at 1.67 eV along a, 1.57 eV along b and 1.65 eV along c.", "Up to 9 eV, the mean ε₂, smoothed by 0.1 eV, has peaks of 15 at 3.1 eV and 9.0 at 5.2 eV.", "Light of 589 nm lies above the direct gap, so the index there is the real part of a complex one, which we haven't tested and which can change fast with the wavelength. The mean index doesn't rise from 656 nm to 486, where it is 3.92 and 3.76, so it has no Abbe number.", "Sunlight (AM1.5G) offers 41.1 mA/cm² above the band gap of 1.18 eV, of which a film 500 nm thick on a mirror, with no reflection at its front, absorbs 24.5 by direct transitions. With only the radiative loss of a perfect absorber with that gap, a film's efficiency would be 19.7%. With so indirect a gap a real film also absorbs with a phonon's help, as silicon does, and could be far more efficient.", "Spin–orbit coupling, which is left out, narrows the least direct gap by 0.18 eV, and may move the onsets by as much. The absorption at 589 nm could then be much stronger."]}, "run_times": {"this_property": ["HSE06 single point with band energies (18 atoms, 24 k-points, bands at 7 k-points): 66 s on 32 vCPUs (Intel Xeon).", "r²SCAN+rVV10 single point with independent-particle optics (18 atoms, 81 k-points, 259 bands, k·p interpolation between the k-points): 1.7 min on 16 vCPUs (Intel Xeon).", "r²SCAN+rVV10 single point with independent-particle optics (18 atoms, 81 k-points, 1 k-point for the optics, 51 empty bands): 2.0 min on 16 vCPUs (Intel Xeon).", "Together these used 94 vCPU-minutes."]}}